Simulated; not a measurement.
{"formula": "Sr2CaBN3", "space_group": "P4/mmm", "property": "point defect", "of": {"defect": "Ca vacancy"}, "method": {"name": "r²SCAN supercell at one k-point, searched from several starting structures in PBEsol, corrected for its size, and set against HSE06's band edges", "program": "VASP 6.6.1, with our DFT code for the band edges and the permittivity, and pydefect 0.10.1 for the correction"}, "notes": ["Charges from +2 to −2 were calculated, in a supercell of 56 atoms whose images lie 10.5 Å apart. There, at one mean-value k-point, away from Γ, VASP relaxed 25 defect structures with PBEsol, and then, with r²SCAN, the best at each charge that the defect held. A relaxation stops, often at its first step in the second functional, once it is predicted to gain under 4 meV more in the first or 8 meV in the second, and that gain is counted. One that runs out of steps may have up to 50 meV left. The size correction (after Kumagai and Oba) uses a static permittivity of 24 to 124 by axis.", "Only the nearest neighbours are listed, so longer bonds may be left out.", "The remaining notes are on the crystal's structure and ground state.", "The gap in r²SCAN is typically 20 to 30% too narrow, by our tests."], "caution": "Some of these results are doubtful; see the notes after them.", "structure": {"cell": {"a": 3.716, "c": 8.379}, "sites": [["Sr", "2g", 0, 0, 0.2849], ["Ca", "1c", 0.5, 0.5, 0], ["B", "1d", 0.5, 0.5, 0.5], ["N", "1a", 0, 0, 0], ["N", "2h", 0.5, 0.5, 0.3392]], "relaxed_in": "r²SCAN", "starting_structure": "a calculated one, made by putting other elements into a structure from the Materials Project or the Crystallography Open Database and relaxing it with the learned potential PET-OMat"}, "values": {"stable_charges": null, "transition_levels": null, "formation_energy_with_fermi_level_at_valence_band_top_eV": null, "formation_energy_with_fermi_level_in_mid_gap_eV": null}, "ground_state": {"method": "r²SCAN", "program": "our DFT code", "energy_above_hull_meV_per_atom": 18, "magnetic_order": "none"}, "notes_on_the_results": {"notes": ["The band edges are HSE06's, by our DFT code, 1.7 eV apart. Aligned by the mean electrostatic potential, HSE06's valence-band top lies 0.41 eV below r²SCAN's, and its conduction-band bottom 0.04 eV above r²SCAN's, whose gap is 1.25 eV with the supercell's settings. Unless it is said below, a deep level stays put while those edges move, so its depth changes by that edge's shift.", "The defect's levels aren't settled, since at a charge of +1 a run didn't finish or didn't settle.", "The study goes on without counting those runs of the defect, so none of the numbers below is settled. As the Fermi level rises through the gap, the defect's charge goes from +2 to +1, then −2. (+2/+1) lies 0.43 eV above the valence-band top and 1.27 eV below the conduction-band bottom. (+1/−2) lies 0.88 eV above the valence-band top and 0.82 eV below the conduction-band bottom. It takes more than one electron at once (negative U), and there the charge 0 lies 0.31 eV higher and −1 lies 0.67 eV higher.", "At a charge of −2, its 6 nearest N (at first 2.63 to 2.84 Å away) move about 0.25 Å outwards. At a charge of +1, with one unpaired electron and 83% of the atoms' spin on two N, one N atom nearby moves 3.2 Å, and then has 1 N at 1.32 Å, while one other N atom moves 2.4 Å towards the site. At a charge of +2, one N atom nearby moves 2.9 Å, into the empty site, and then has 1 N at 1.25 Å, while one other N atom moves 2.4 Å towards the site.", "Formation energy, not settled: 2.66 eV with the Fermi level in mid-gap (1.38 eV at the valence-band top and 1.06 eV at the conduction-band bottom), under the conditions of growth that favour the defect most, with a chemical potential, counted from the element at 0 K, of −1.00 eV for Ca, in equilibrium with N₂ gas at 1000 K and 1 bar, solid Ca₃BN₃ from the Materials Project, solid Sr₃BN₃ (structure by analogy) and solid Sr₃B₂N₄ from OQMD. Under the conditions that favour it least, it costs 0.47 eV more. These energies put the crystal 18 meV per atom above its competing phases of other formulas, which is within the functional's error, so it is taken as level with them, which narrows the chemical potentials' range or fixes them.", "At a charge of 0 the defect can capture a hole from the valence-band top, which frees 1.19 eV. Its luminescence isn't settled, since its levels aren't, so these numbers are only for information. The atoms then move, by 1.9 amu^½ Å in mass-weighted distance, and give 0.69 eV to phonons, so the emission peaks at 0.50 eV. Of that relaxation, 0.31 eV is the correction for the cell's size, mostly for the ions' polarisation beyond it. The motion and its forces are only those within the cell. By the forces that set off that motion, the phonons' mean energy is 78 meV, and so the Huang–Rhys factor is 8.8. That makes the band 0.55 eV wide at half its height in the cold, and 0.57 eV at 300 K. The two states' parabolas cross 0.09 eV up, which is the classical barrier to capture without light. Any error in HSE06's gap passes into these energies. This capture is at the level (+1/0), 1.19 eV above the valence-band top and 0.51 eV below the conduction-band bottom. That isn't among the levels above, since the state at a charge of 0 misses being stable by 0.31 eV where it comes nearest. In that state, one N atom nearby moves 3.3 Å, and then has 1 N at 1.39 Å, while one other N atom moves 2.4 Å towards the site.", "At a charge of +1 at least one starting structure didn't settle, or rearranged the whole cell, and is left out. At a charge of 0 or above, the vacancy's holes can bond the anions around it in many ways. So further starting structures brought those anions together, or moved one towards the empty site. The most promising new structures, if any, were also relaxed in r²SCAN, and count where it finds them clearly lower. A still lower one isn't ruled out."], "on_the_method": {"known_error": "This sort of defect wasn't checked systematically, but donors' levels deeper than 0.1 eV were 0.4 eV from measured ones on average, and anion vacancies' 0.6 eV; formation energies were 0.5 eV off for Schottky and Frenkel pairs, nearly all in halides, and a like calculation of neutral oxygen vacancies was 0.8 eV off."}}, "run_times": {"this_property": ["Our DFT code, r²SCAN single point (7 atoms, 72 k-points): 5 s on 4 vCPUs (AMD EPYC).", "Our DFT code, HSE06 single point with band energies (7 atoms, 128 k-points, bands at 1 k-point): 24 s on 16 vCPUs (AMD EPYC).", "Our DFT code, r²SCAN single point with band energies (7 atoms, 216 k-points, bands at 4 k-points): 5 s on 4 vCPUs (AMD EPYC).", "Our DFT code, r²SCAN DFPT Γ-point phonons, permittivity and Born charges with their ground state (7 atoms, 196 k-points, further k-points of its own for the field's response): 16 s on 16 vCPUs (AMD EPYC).", "Our DFT code, r²SCAN DFPT Γ-point phonons with their ground state (7 atoms, 768 k-points): 27 s on 16 vCPUs (AMD EPYC).", "pydefect, finite-size charge corrections, 29 runs: 2 to 4 s each on 4 vCPUs, summing to 76 s.", "Its runs, timed or not, include those on the perfect crystal, and any on an element, but not those behind its hull of competing phases."]}}